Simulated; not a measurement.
{"formula": "IrSbBr6", "space_group": "C2", "property": "Bader charges", "method": {"name": "r²SCAN+rVV10, with Bader's analysis of the density", "program": "our DFT code", "known_error": "In our tests on over 100 crystals, our DFT code's and VASP's mean charges of an element differed by 0.01 e in the median, and by about 0.3 e at most, in perchlorates, where our DFT code's match a calculation with all the electrons."}, "notes": ["A Bader charge is not an oxidation state: in a salt it's usually smaller, and in an alloy it also counts how the atoms share the space.", "Our own script averages the atoms' charges, and gives any maximum of the density on a bond between two like atoms of a non-metal or metalloid to those atoms.", "The values leave out spin–orbit coupling.", "The remaining notes are on the crystal's structure and ground state.", "In our tests on compounds of Rh, Ir, Pd, Pt or Au with oxygen or a halogen, the gap in r²SCAN+rVV10 was typically 30 to 50% narrower than HSE06's, which may itself be too wide."], "values": {"mean_charges_e": {"Ir": 0.7, "Sb": 1.4, "Br": -0.35}, "mean_basin_volumes_Å3": {"Ir": 16.4, "Sb": 20.6, "Br": 34.0}}, "structure": {"cell": {"a": 6.722, "b": 11.672, "c": 6.533, "beta": 109.68}, "sites": [["Ir", "2a", 0, 0, 0], ["Sb", "2a", 0, 0.3326, 0], ["Br", "4c", 0.225, 1.0021, 0.7638], ["Br", "4c", 0.2303, 0.1475, 0.2476], ["Br", "4c", 0.2256, 0.85, 0.2438]], "relaxed_in": "r²SCAN+rVV10", "starting_structure": "a calculated one from the Open Quantum Materials Database"}, "ground_state": {"method": "r²SCAN+rVV10", "program": "our DFT code", "energy_above_hull_meV_per_atom": 41, "magnetic_order": "none"}, "run_times": {"this_property": ["Our DFT code, r²SCAN+rVV10 single point with Bader charges (8 atoms, 180 k-points): 56 s on 4 vCPUs (Intel Xeon)."]}}